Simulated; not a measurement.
{"formula": "Ag3Ge5P6", "space_group": "I-43m", "property": "orbital make-up of the electronic states", "method": {"name": "r²SCAN, with Löwdin's projections of the states", "program": "our DFT code", "known_error": "In our tests on 61 crystals, our DFT code and VASP agreed within 0.05 eV on a centre and 1 point on a share nine times in ten, but another choice of orbitals often changes a share by 10 to 60% of itself, and typically moves a centre by 0.1 eV, or by 0.3 for an early metal's d and 0.7 for a metal's p."}, "notes": ["Our DFT code projects the states on free atoms' orbitals, made orthogonal by Löwdin's method, and our own script averages over energy, so counts and shares are approximate.", "A shell's centre is the mean energy of the middle 80% of its filled states, over all its element's atoms, and its marks are the means around their 10% and 90% points. Its count includes its share of the bonds, so a formally empty shell has one too.", "Energies are from the valence-band top, and states are counted down to −12 eV, or −17 for Ge 4s, Ge 4p and P 3p. A shell may have gaps between its marks, so its centre is a mean and needn't be a level. Weight in a distant band can pull a mark far out, and the centre too.", "The shares of the highest filled and the lowest empty state are means over any states that are degenerate with them. Those within 0.3 eV can differ, since a flatter band nearby can outweigh that state.", "The rest of the states lies in shells that aren't named, such as most elements' outer s, or in no orbital, as between the atoms. Most metals' empty p shells aren't projected on, so their neighbours' counts and shares take in part of that weight."], "values": {"filled_shells": {"Ag 4d": {"electrons_per_atom": 9.8, "centre_eV": -4.42, "lower_mark_eV": -5.5, "upper_mark_eV": -2.9}, "Ge 4s": {"electrons_per_atom": 1.4, "centre_eV": -9.1, "lower_mark_eV": -13.5, "upper_mark_eV": -3.0}, "Ge 4p": {"electrons_per_atom": 2.5, "centre_eV": null, "lower_mark_eV": null, "upper_mark_eV": -1.6}, "P 3p": {"electrons_per_atom": 3.6, "centre_eV": -3.89, "lower_mark_eV": -8.2, "upper_mark_eV": -1.2}}, "shares_within_0.3_eV_of_the_valence_band_top_percent": {"P 3p": 34, "Ge 4s": 24, "Ge 4p": 17, "Ag 4d": 7, "the rest": 18}, "shares_within_0.3_eV_of_the_conduction_band_bottom_percent": {"Ge 4p": 30, "P 3p": 28, "Ge 4s": 19, "Ag 4d": 2, "the rest": 21}, "shares_of_the_highest_filled_state_percent": {"P 3p": 35, "Ge 4s": 26, "Ge 4p": 14, "Ag 4d": 7, "the rest": 18}, "shares_of_the_lowest_empty_state_percent": {"Ge 4p": 31, "P 3p": 25, "Ge 4s": 19, "Ag 4d": 1, "the rest": 23}}, "structure": {"cell": {"a": 10.358}, "sites": [["Ag", "12e", 0.1951, 0, 0], ["Ge", "8c", 0.2123, 0.2123, 0.2123], ["Ge", "12d", 0.25, 0.5, 0], ["P", "24g", 0.1284, 0.1284, 0.6391]], "relaxed_in": "r²SCAN", "starting_structure": "a measured one from the Crystallography Open Database"}, "ground_state": {"method": "r²SCAN", "program": "our DFT code", "energy_above_hull_meV_per_atom": 0, "magnetic_order": "none"}, "notes_on_the_results": {"notes": ["Part of Ge 4p lies far down, among the s bands, which pull its lower mark down to −11.7 eV, and can pull its centre too, which comes out at −4.91 eV, so neither is given as a value.", "The remaining notes are on the crystal's structure and ground state.", "At its size, the gap in r²SCAN is typically 20 to 40% too narrow, by our tests, and can be under half the real one."]}, "run_times": {"this_property": ["Our DFT code, r²SCAN single point with density of states (28 atoms, 4×4×4 k-mesh, 8×8×8 k-mesh for the density of states): 55 s on 16 vCPUs (AMD EPYC)."]}}